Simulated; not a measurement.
{"step": "C2H4* + O* → CH2CH* + OH*", "face": "Ni(111)", "about": "Part of a network of reactions for the thermal atomic layer deposition of Ni on itself. The slab was cut from the crystal at rev-vdW-DF2's lattice (a = 3.497 Å), and is 6.1 Å thick, with its lowest 50% of atoms held. It's a magnet in rev-vdW-DF2, with up to 0.7 μB on an atom, and the learned potentials that proposed its structures take no spin. In rev-vdW-DF2's tests of this slab with Cl, CO and an adatom, a finer k-mesh than the energies' moved an energy of adsorption by up to 0.01 eV (0.8%), a wider cell (where the site was the same) by 0.007 eV (0.4%), and more held layers by 0.01 eV (0.6%), where the percentages are of those energies' mean size. r²SCAN+rVV10 makes the clean slab a stronger magnet than rev-vdW-DF2 does (0.81 μB an atom against 0.65), and can stand apart on it: counted from CH₄ and H₂, it puts a C atom 0.48 eV higher, against at most 0.13 on the pure metals without spin.", "method": "Plane-wave PAW DFT in our DFT code. rev-vdW-DF2 made the structures and vibrations, from starts that learned potentials proposed, and r²SCAN+rVV10, optB88-vdW and RPBE are single points on those structures. optB88-vdW is close kin to rev-vdW-DF2, so their agreement shows little, and RPBE has no dispersion, so it binds large fragments too weakly. A star marks what is adsorbed. Each fragment is alone in its cell on a clean face, where a film that grows is crowded and rough. Energies are electronic, with no zero-point energy unless they say so. The slab is Ni64, with its lowest 32 atoms held, in a cell of 0.85 nm² by 22.5 Å, with a dipole correction. Its k-mesh is 2×2 shifted for structures and 3×3 shifted for energies, which are extrapolated from a Gaussian smearing of 0.2 eV. Each energy had a search for lower electronic states. rev-vdW-DF2's also tested for a magnet, and the other methods have spin only where it found one. Wavenumbers are with the slab held still, so by the reduced mass the stretch of a bond to one of its atoms is too low, by up to about half where that atom is much the lighter. Reactants and products are each at their lowest found, and apart, from runs that aren't among those timed here. Atoms count as bonded within 1.22 times the sum of their covalent radii plus 0.1 Å, and hollows of different stacking aren't told apart.", "search": "The learned potential PET-MAD began 18 scans and 40 guesses with the bonds half made, and refined the lowest, which it also tried at 24 other places. Another learned potential climbed from 32 copies of the lowest tops. DFT tried 3 of the lowest paths, and a lower one may exist. Moves between sites and conformers are taken to be faster than the step. One calculator jumped between all these structures, which is the likely cause of any warning on its trajectory's energy.", "known_errors": ["Against 15 barriers of small molecules on Ru, Rh, Ir and NiAl, derived from measurements (three are those of functionals that match molecular beams, one of them RPBE), the mean absolute error was 0.41 eV (46% of the mean size) in rev-vdW-DF2, 0.50 (55%) in r²SCAN+rVV10, 0.35 (39%) in optB88-vdW and 0.16 (18%) in RPBE. On average rev-vdW-DF2 put the 7 from the gas 0.56 eV (77%) too low, the 5 splittings on the surface 0.29 eV (31%) too low and the 3 recombinations 0.28 eV (22%) too high. In rev-vdW-DF2, 29 differences between them of over 0.2 eV (0.87 on average) were 58% off, and 86% had the right sign. So rev-vdW-DF2 missed our pass mark (0.2 eV and 25%, with differences under 50% off and 85% right in sign). RPBE met it. Trends between faces are barely tested. No measured case had a halogen, a precursor or a large ligand, or was on Mo or a silicide.", "A random 162 steps were searched again on PET-MAD alone, about three times as hard and from another seed. In rev-vdW-DF2 its top was over 0.1 eV lower (about 14% of a typical barrier) in 24, and that much higher in 11. Only 10 of the lower ones were converged saddles that lead to the products, and those were at most 0.5 eV lower.", "As a test of the program alone, VASP made r²SCAN+rVV10 single points on the same structures for 1099 steps of smaller fragments without spin. Its barriers differed from our DFT code's by a mean 0.004 eV (0.6% of their mean size), and by at most 0.03."], "outcome": "The top is a saddle that was converged on DFT's forces, with a negative curvature along its mode. DFT relaxations from its two sides gave the structures before and after it. Those could stop at 0.05 eV/Å, so either may be a shelf and no true minimum.", "top_above_the_reactants_eV": {"rev-vdW-DF2": 1.24, "r²SCAN+rVV10": 1.16, "optB88-vdW": 1.3, "RPBE": 1.29, "range": "0.14 eV, 11% of their mean size (0.14 eV without RPBE)"}, "reaction_energy_eV": {"rev-vdW-DF2": 0.24, "r²SCAN+rVV10": 0.08, "optB88-vdW": 0.27, "RPBE": 0.31, "range": "0.23 eV, 102% of their mean size (0.19 eV without RPBE)", "signs": "agree"}, "rates": {"about": "By transition-state theory, at kT/h over the highest in free energy of the top and the two sides, with no tunnelling, diffusion or count of equivalent paths. Where two fragments meet, a constant is per site, and is to be multiplied by both coverages. The adsorbate's atoms vibrate harmonically on a rigid slab, with imaginary modes and those under 50 cm⁻¹ raised to that, which understates the entropy of what is loosely bound.", "°C": [200, 300, 400], "forward": {"rev-vdW-DF2_zero_point_change_to_the_top_eV": -0.15, "rev-vdW-DF2_prefactor_over_the_top_at_300_°C_per_s": "5.8e+12", "log10_rate_constant_per_s": {"rev-vdW-DF2": [1.1, 3.2, 4.6], "r²SCAN+rVV10": [2.0, 3.9, 5.3], "optB88-vdW": [0.5, 2.7, 4.2], "RPBE": [0.5, 2.7, 4.3], "range": [1.5, 1.2, 1.1], "range_without_RPBE": [1.5, 1.2, 1.1]}}, "backward": {"rev-vdW-DF2_zero_point_change_to_the_top_eV": -0.11, "rev-vdW-DF2_prefactor_over_the_top_at_300_°C_per_s": "6.1e+12", "log10_rate_constant_per_s": {"rev-vdW-DF2": [3.4, 5.0, 6.2], "r²SCAN+rVV10": [2.5, 4.3, 5.6], "optB88-vdW": [3.0, 4.7, 5.9], "RPBE": [3.5, 5.1, 6.3], "range": [1.0, 0.8, 0.7], "range_without_RPBE": [0.9, 0.7, 0.6]}}}, "in_rev-vdW-DF2": {"apart": {"C2H4*": "C to 1 Ni; C to 3 Ni", "O*": "O to 3 Ni", "CH2CH*": "C to 3 Ni; H to 1 Ni; C to 1 Ni", "OH*": "O to 3 Ni"}, "along_the_path": {"before": {"eV_against_the_top_on_the_structures_mesh": -1.25, "parting_C4–H6_Å": 1.09, "forming_H6–O7_Å": 3.4, "bonded": "C to 3 Ni; C to 1 Ni; O to 3 Ni"}, "top": {"eV_against_the_top_on_the_structures_mesh": 0.0, "parting_C4–H6_Å": 1.44, "forming_H6–O7_Å": 1.26, "bonded": "C to 1 Ni; C to 3 Ni; H to 1 Ni (×2); O to 3 Ni"}, "after": {"eV_against_the_top_on_the_structures_mesh": -0.7, "parting_C4–H6_Å": 2.62, "forming_H6–O7_Å": 0.98, "bonded": "C to 1 Ni; C to 3 Ni; H to 1 Ni; O to 2 Ni"}}, "at_the_top": {"bonds_to_the_slab_Å": {"C1–Ni(s)": [2.03], "C4–Ni(s)": [2.03, 2.06, 2.11], "H5–Ni(s)": [1.83], "H6–Ni(s)": [1.78], "O7–Ni(s)": [1.87, 1.88, 2.14]}, "own_bonds_Å": {"C1–H2": 1.09, "C1–H3": 1.09, "C1–C4": 1.42, "C4–H5": 1.15}, "bader_charge_e": -0.99, "bader_charges_e": {"C1": -0.11, "H2": 0.05, "H3": 0.05, "C4": -0.44, "H5": 0.02, "H6": 0.38, "O7": -0.94}, "work_function_eV": {"clean": 5.33, "with_it": 4.94}, "d_band_centre_of_the_bonded_atoms_when_clean_eV": -1.46, "moment_of_the_cell_μB": {"clean": 41.45, "with_it": 41.06}, "largest_move_of_a_slab_atom_Å": 0.13, "wavenumbers_cm-1": "1580i 121 187 261 318 346 392 418 487 633 779 897 941 1116 1180 1209 1363 1431 2488 2996 3073", "structure_Å": "C1 0.00 0.00 2.13; H2 0.81 -0.47 2.70; H3 -1.01 -0.32 2.41; C4 0.19 1.28 1.54; H5 1.17 1.79 1.83; H6 -0.63 2.46 1.70; O7 -0.97 3.63 1.35; Ni(s) 0.23 -0.21 0.12; Ni(s) -1.04 1.93 0.05; Ni(s) 1.51 1.97 0.04; Ni(s) -2.29 4.14 0.10; Ni(s) 0.26 4.19 0.06"}}, "run_times": ["a search for a fragment's poses with the learned potential PET-MAD (70 atoms): 140 s on 16 vCPUs (Intel Xeon).", "a search for a step's saddles with the learned potential PET-MAD (71 atoms): 631 s on 16 vCPUs (AMD EPYC).", "rev-vdW-DF2 search for a saddle and its ends in our DFT code, with the learned potential PET-MAD choosing the steps (71 atoms): 4,096 s on 16 vCPUs (Intel Xeon).", "rev-vdW-DF2 relaxation of a slab in our DFT code (64 atoms): 78 s on 16 vCPUs (AMD EPYC).", "rev-vdW-DF2 single point on a slab in our DFT code, with a search for lower electronic states, 3 runs (64 to 71 atoms): 145 to 310 s each on 16 vCPUs (AMD EPYC, Intel Xeon).", "r²SCAN+rVV10 single point on a slab in our DFT code, with a search for lower electronic states, 2 runs (64 to 71 atoms): 449 to 550 s each on 16 vCPUs (AMD EPYC, Intel Xeon).", "optB88-vdW single point on a slab in our DFT code, with a search for lower electronic states, 2 runs (64 to 71 atoms): 158 s each on 16 vCPUs (AMD EPYC).", "RPBE single point on a slab in our DFT code, with a search for lower electronic states, 2 runs (64 to 71 atoms): 127 to 316 s each on 16 vCPUs (AMD EPYC, Intel Xeon).", "searches for saddles and their ends with a learned potential, and not DFT (71 atoms): 5 s on one shared H100.", "rev-vdW-DF2 force constants of an adsorbate by finite differences in our DFT code, 2 runs (71 atoms): 405 to 1,483 s each on 16 vCPUs (Intel Xeon)."]}